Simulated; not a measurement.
{"formula": "FeSO3", "space_group": "R-3", "property": "dielectric response", "method": {"name": "r²SCAN+U (U = 2.5 eV on Fe) finite displacements for the vibrations and the Born charges, by forces and Berry phases, and HSE06 perturbation theory for the electronic permittivity, at 0 K, in its magnetic order", "program": "dft", "known_error": "In our tests of this method on magnetic insulators in which HSE06 gave a value, most of them with a U, the electronic permittivity was typically 5% from the measured one (12 crystals, whose mean errors reached 10%), and the static one typically 7% (15, many measured at room temperature, whose mean errors reached 21%)."}, "notes": ["Perturbation theory here doesn't take r²SCAN with spin, so the electronic permittivity is HSE06's, on the same structure.", "The indices and the reflectance, at normal incidence, hold well below the gap and above the vibrations, and the polarisability is by Clausius and Mossotti's relation. A single permittivity is a mean over directions, and the single index and the reflectance follow from the mean electronic permittivity. The principal indices are listed lowest first, and the birefringence is their spread.", "Tensors have x along a and y in the plane of a and b, and a Born tensor is that of the atom at its site's listed position, with a row for each direction of the field. An element's sites are numbered in the structure's order.", "The listed frequencies are harmonic, at Γ and transverse, with each degenerate set given once. Stability away from Γ wasn't calculated.", "The remaining notes are on the crystal's structure and ground state.", "In our tests on oxides, the gap in r²SCAN with a U missed measured ones by 0.5 eV on average, and was about as often too wide as too narrow.", "r²SCAN+U can choose the wrong magnetic order, or give one to a crystal that really has none."], "caution": "The crystal's structure or ground state is in some doubt; see the notes after the results.", "values": {"static_permittivity": 8.48, "electronic_permittivity": 3.28, "ionic_permittivity": 5.2, "refractive_index": 1.81, "principal_refractive_indices": [1.807, 1.807, 1.817], "birefringence": 0.011, "reflectance_below_the_gap": 0.083, "electronic_polarisability_Å3_per_formula_unit": 6.34, "static_permittivity_tensor": [[8.2, 0, 0], [0, 8.2, 0], [0, 0, 9.03]], "electronic_permittivity_tensor": [[3.26, 0, 0], [0, 3.26, 0], [0, 0, 3.3]], "born_charges_e": [{"site": "Fe", "mean": 2.49, "tensor": [[2.54, -0.09, -0.07], [-0.05, 2.4, -0.08], [-0.06, 0.09, 2.53]]}, {"site": "S", "mean": 2.7, "tensor": [[3.46, 0.1, -0.18], [0.06, 2.01, -0.73], [-0.05, -0.9, 2.63]]}, {"site": "O1", "mean": -1.67, "tensor": [[-1.85, 1.09, -0.44], [0.66, -1.83, 0.15], [-0.81, 0.82, -1.33]]}, {"site": "O2", "mean": -1.75, "tensor": [[-1.51, -0.34, 0.69], [-0.54, -1.05, 0.65], [0.67, -0.05, -2.68]]}, {"site": "O3", "mean": -1.77, "tensor": [[-1.01, -0.44, 0.3], [0.2, -3.14, 0.36], [0.26, -0.2, -1.15]]}], "infrared_active_frequencies_cm-1": [111, 130, 143, 148, 166, 170, 186, 195, 201, 228, 237, 250, 282, 284, 317, 327, 439, 470, 543, 547, 630, 631, 808, 839, 911, 933, 959, 961], "permittivity_that_each_adds": [0.09, 0.23, 0.11, 0.08, 0.3, 0.74, 0.51, 0.0, 0.44, 0.12, 0.23, 0.36, 0.62, 0.17, 0.02, 0.03, 0.03, 0.05, 0.05, 0.02, 0.04, 0.03, 0.29, 0.57, 0.01, 0.0, 0.04, 0.03], "other_optical_frequencies_cm-1": [75, 110, 122, 126, 135, 156, 165, 182, 218, 221, 231, 234, 249, 256, 262, 286, 293, 345, 445, 473, 532, 540, 633, 639, 831, 867, 885, 902, 950, 981], "highest_polar_longitudinal_frequency_cm-1": 994}, "structure": {"cell": {"a": 12.799, "c": 7.811}, "sites": [["Fe", "18f", 0.0481, 0.2729, 0.0869], ["S", "18f", 0.0122, 0.1696, 0.6943], ["O", "18f", 0.017, 0.7328, 0.3674], ["O", "18f", 0.0377, 0.856, 0.1201], ["O", "18f", 0.0903, 0.8507, 0.7222]], "relaxed_in": "r²SCAN+U (U = 2.5 eV on Fe)", "starting_structure": "a measured one from the Crystallography Open Database"}, "ground_state": {"method": "r²SCAN+U", "program": "dft", "energy_above_hull_meV_per_atom": 83, "magnetic_order": "antiferromagnetic"}, "notes_on_the_results": {"notes": ["Of the 5.20 that the ions add to the mean permittivity, 0.74 comes from the vibration at 170 cm⁻¹ (kinetic energy 53% Fe and 41% O), 0.62 from that at 282 cm⁻¹ (60% O, 28% Fe and 13% S) and 0.57 from that at 839 cm⁻¹ (61% O and 39% S). The lowest vibration that adds 0.1 or more is at 130 cm⁻¹ (66% Fe and 29% O), and adds 0.23. The polar vibrations' mean frequency, weighted by what each adds and taken over inverse squares, is 216 cm⁻¹. That leaves out those under 130 cm⁻¹, which together add only 0.09.", "The lowest optical vibration's kinetic energy is 68% Fe and 22% O, and the highest one's 74% O and 26% S.", "The structure's symmetry forbids piezoelectricity.", "For comparison, the crystal was relaxed again and calculated wholly in PBEsol, with a U of 3.5 eV on Fe. Its volume there is 0.6% smaller. That gives a mean electronic permittivity of 3.76 and a static one of 9.50, with the lowest vibration at 78 cm⁻¹. That relaxation, and any run in PBEsol with phonons or Berry phases, count in this record's times, but not in its values.", "The remaining notes are on the crystal's structure and ground state.", "One compound that might be among its lowest competing phases, Fe₇S₈ (from the Materials Project, space group P3_121, with 45 atoms in its primitive cell), went uncalculated, so the energy above the hull may be too low."]}, "run_times": {"this_property": ["r²SCAN+U finite-difference Γ-point phonons with their ground state (30 atoms, 3×3×3 k-mesh, spin-polarised): 75 min on 16 vCPUs (AMD EPYC).", "r²SCAN+U single point with Berry-phase polarisation (30 atoms, 3×3×3 k-mesh, spin-polarised): 3.1 min on 4 vCPUs (AMD EPYC).", "r²SCAN+U single point with Berry-phase polarisation, 30 runs (30 atoms, 3×3×3 k-mesh, spin-polarised): 1.8 to 3.0 min each on 16 vCPUs (AMD EPYC), summing to 69 min.", "HSE06 single point (30 atoms, 2×2×2 k-mesh, spin-polarised): 3.0 min on 16 vCPUs (AMD EPYC).", "HSE06 DFPT permittivity and Born charges with their ground state (30 atoms, 2×2×2 k-mesh, spin-polarised): 23 min on 32 vCPUs (AMD EPYC).", "PBEsol+U single point, 2 runs (30 atoms, 3×3×3 k-mesh, spin-polarised): 23 to 33 s each on 4 vCPUs (AMD EPYC).", "PBEsol+U single point (30 atoms, 5×5×5 k-mesh, spin-polarised): 40 s on 16 vCPUs (AMD EPYC).", "PBEsol+U search for the lowest filling of the orbitals (30 atoms, 2×2×2 k-mesh, spin-polarised, light settings): 65 s on 4 vCPUs (AMD EPYC).", "PBEsol+U relaxation (30 atoms, 3×3×3 k-mesh, spin-polarised, 7 steps): 31 s on 16 vCPUs (AMD EPYC).", "PBEsol+U single point with band energies, 2 runs (30 atoms, 5×5×5 k-mesh, spin-polarised): 44 s (bands at 48 k-points) and 45 s (bands at 57 k-points) on 16 vCPUs (AMD EPYC).", "PBEsol+U DFPT Γ-point phonons, permittivity and Born charges with their ground state (30 atoms, 3×3×3 k-mesh, spin-polarised): 60 min on 16 vCPUs (AMD EPYC).", "Together these used 69 vCPU-hours."]}}